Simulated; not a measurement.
{"formula": "Zr5Te", "space_group": "C2/m", "property": "plasma frequency and Fermi velocity", "method": {"name": "r²SCAN", "program": "The DFT code and BoltzTraP2 26.3.1", "known_error": "In our tests on 28 metals, its plasma frequencies missed the measured ones by 13% in the median and were mostly too high, most of all in the magnets Fe and FeSn, at 1.7 and 2.6 times the measured."}, "notes": ["BoltzTraP2 interpolated the bands from 1102 irreducible k-points. The sums over the Fermi surface are at 300 K, without spin–orbit coupling. The plasma frequency is Drude's, unscreened. All electrons are taken to have one mean free path λ, which isn't calculated. Correlations that make electrons heavier are left out."], "values": {"plasma_frequency_eV": 3.37, "rms_fermi_velocity_1e5_m_per_s": 3.33, "resistivity_times_mean_free_path_1e-16_ohm_m2": 15.4, "lowest_plasma_frequency_eV": 2.96, "highest_plasma_frequency_eV": 3.55, "resistivity_times_mean_free_path_along_best_axis_1e-16_ohm_m2": 13.4, "resistivity_times_mean_free_path_along_worst_axis_1e-16_ohm_m2": 18.8}, "structure": {"cell": {"a": 11.719, "b": 3.752, "c": 6.521, "beta": 106.7}, "sites": [["Zr", "2a", 0, 0, 0], ["Zr", "4i", 0.3305, 0, 0.1665], ["Zr", "4i", 0.3384, 0, 0.6739], ["Te", "2c", 0, 0, 0.5]], "relaxed_in": "r²SCAN", "starting_structure": "a calculated one from the Alexandria database"}, "ground_state": {"method": "r²SCAN", "program": "dft", "energy_above_hull_meV_per_atom": 132, "magnetic_order": "none"}, "notes_on_the_results": {"notes": ["The plasma frequency is 2.96 eV at 10° from a and 3.55 across that direction, with a root mean square of 3.37. On their own k-mesh, these sums have 0.89 states per eV and atom at the Fermi level.", "The resistivity times λ is 13.4 × 10⁻¹⁶ Ω m² along b, 14.8 normal to the ab plane and 18.8 along a, with a harmonic mean of 15.4."]}, "run_times": {"this_property": ["r²SCAN single point with band energies, 5 runs (6 atoms, 392 k-points): from 10 s (bands at 320 k-points) to 30 s (bands at 429 k-points) on 16 vCPUs (AMD EPYC), summing to 83 s.", "BoltzTraP2, band interpolation and Boltzmann transport, 3 runs (6 atoms, 5 bands): from 3 s (144 irreducible k-points) to 6 s (1,102 irreducible k-points) on 4 vCPUs (AMD EPYC), summing to 13 s.", "Together these used 23 vCPU-minutes."]}}